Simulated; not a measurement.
{"series": "On α-AlF₃(01-12) at its sixfold site, one Al atom takes one acnac after another", "what_changes": "their number", "about": "These values are gathered from the members' own records, and the series may have further members that aren't given here. A pair of members is compared in the methods that have both. The methods disagree on it if two put it in opposite orders, each by more than any stated margin, and it's otherwise too close to tell if one is within that margin. Signs are counted likewise. A percentage is null where the mean size is within the margin. Agreement between methods doesn't show that they're right.", "quantities": [{"quantity": "the energy to take up the last ligand from its acid, in eV", "methods_and_checks": ["A model of a step in thermal atomic layer etching. Materials and reagents are varied systematically, so this pair needn't be a known or workable etch. Each value is the energy of its equation's right side less the left, so a large positive one is a very unfavourable step. What isn't in square brackets is a gas. Each gas is the one written molecule, though some would condense or form dimers, as those of Al and Ga do strongly. Plane-wave PAW DFT, with no zero-point terms. Learned potentials proposed the structures, r²SCAN+rVV10 converged them, and any other method is a single point on those. RPBE has no dispersion term, so can put a state that dispersion binds, as it does a large adsorbed molecule, far too high. This sort missed our check against the temperatures at which chlorosilanes and TiCl₄ begin to etch fluoride powders, which tests only an order. Over 17 cases, the energy of an atom's whole removal from one flat face in r²SCAN+rVV10 put 28 of 38 like pairs (74%) in the measured order, where the mark was 75% and chance gives 50%. Those cases rest on seven slabs, and no other ligand or sort of surface was tested. With two or more ligands on the atom, one search alone can miss a far lower form. "], "members": [{"member": "1", "note": "[surface] + Hacnac → [Al with 1 acnac] + HF. acnac is 4-iminopent-2-en-2-olate.", "r²SCAN+rVV10": -1.03, "HSE06-D3(BJ)": -0.97, "rev-vdW-DF2": -0.81, "RPBE": 0.25, "ωB97M-V": -1.1}, {"member": "2", "note": "[Al with 1 acnac] + Hacnac → [Al with 2 acnac] + HF. acnac is 4-iminopent-2-en-2-olate. By a learned potential, the surface with 2 acnac on its Al atom and 2 F fewer is metastable by about 0.7 eV.", "r²SCAN+rVV10": -0.05, "HSE06-D3(BJ)": 0.0, "rev-vdW-DF2": 0.03, "RPBE": 1.28, "ωB97M-V": -0.18}, {"member": "3", "note": "[Al with 2 acnac] + Hacnac → [Al with 3 acnac] + HF. With 3 acnac, the Al atom has moved 2.1 Å from its site, and is already partly removed. acnac is 4-iminopent-2-en-2-olate. By a learned potential, the surface with 3 acnac on its Al atom and 3 F fewer is metastable by about 1.8 eV. Its own record lists a doubt.", "r²SCAN+rVV10": 1.47, "HSE06-D3(BJ)": 1.29, "rev-vdW-DF2": 1.45, "RPBE": 2.09, "ωB97M-V": 1.34}], "agreement": {"margin": 0.03, "all methods but RPBE": {"on_each_member's_sign": {"agree": 2, "disagree": 0, "too_close_to_tell": 1}, "on_each_pair's_order": {"agree": 3, "disagree": 0}}, "all methods": {"on_each_member's_sign": {"agree": 1, "disagree": 2}, "on_each_pair's_order": {"agree": 3, "disagree": 0}}, "HSE06-D3(BJ) against r²SCAN+rVV10": {"on_each_member's_sign": {"agree": 2, "disagree": 0, "too_close_to_tell": 1}, "on_each_pair's_order": {"agree": 3, "disagree": 0}, "mean_difference": -0.0233, "mean_absolute_difference_as_percent_of_the_mean_size": 11.4, "mean_absolute_difference_in_changes_between_members_as_percent_of_their_mean_size": 9.6}, "rev-vdW-DF2 against r²SCAN+rVV10": {"on_each_member's_sign": {"agree": 2, "disagree": 0, "too_close_to_tell": 1}, "on_each_pair's_order": {"agree": 3, "disagree": 0}, "mean_difference": 0.0933, "mean_absolute_difference_as_percent_of_the_mean_size": 12.5, "mean_absolute_difference_in_changes_between_members_as_percent_of_their_mean_size": 9.6}, "ωB97M-V against r²SCAN+rVV10": {"on_each_member's_sign": {"agree": 3, "disagree": 0}, "on_each_pair's_order": {"agree": 3, "disagree": 0}, "mean_difference": -0.11, "mean_absolute_difference_as_percent_of_the_mean_size": 12.9, "mean_absolute_difference_in_changes_between_members_as_percent_of_their_mean_size": 2.4}, "RPBE against r²SCAN+rVV10": {"on_each_member's_sign": {"agree": 1, "disagree": 2}, "on_each_pair's_order": {"agree": 3, "disagree": 0}, "mean_difference": 1.08, "mean_absolute_difference_as_percent_of_the_mean_size": 126.7, "mean_absolute_difference_in_changes_between_members_as_percent_of_their_mean_size": 28.4}}}, {"quantity": "the energy for the atom to leave with its ligands, in eV", "methods_and_checks": ["A model of a step in thermal atomic layer etching. Materials and reagents are varied systematically, so this pair needn't be a known or workable etch. Each value is the energy of its equation's right side less the left, so a large positive one is a very unfavourable step. What isn't in square brackets is a gas. Each gas is the one written molecule, though some would condense or form dimers, as those of Al and Ga do strongly. Plane-wave PAW DFT, with no zero-point terms. Learned potentials proposed the structures, r²SCAN+rVV10 converged them, and any other method is a single point on those. RPBE has no dispersion term, so can put a state that dispersion binds, as it does a large adsorbed molecule, far too high. This sort missed our check against the temperatures at which chlorosilanes and TiCl₄ begin to etch fluoride powders, which tests only an order. Over 17 cases, the energy of an atom's whole removal from one flat face in r²SCAN+rVV10 put 28 of 38 like pairs (74%) in the measured order, where the mark was 75% and chance gives 50%. Those cases rest on seven slabs, and no other ligand or sort of surface was tested. With two or more ligands on the atom, one search alone can miss a far lower form. "], "members": [{"member": "1", "note": "[Al with 1 acnac] → [vacancy] + AlF₂(acnac). In r²SCAN+rVV10 the vacancy can heal by 0.8 eV.", "r²SCAN+rVV10": 5.71, "HSE06-D3(BJ)": 5.18, "rev-vdW-DF2": 4.68, "RPBE": 2.28, "ωB97M-V": 5.56}, {"member": "2", "note": "[Al with 2 acnac] → [vacancy] + AlF(acnac)₂. By a learned potential, the surface with 2 acnac on its Al atom and 2 F fewer is metastable by about 0.7 eV. In r²SCAN+rVV10 the vacancy can heal by 0.8 eV.", "r²SCAN+rVV10": 5.94, "HSE06-D3(BJ)": 5.36, "rev-vdW-DF2": 4.91, "RPBE": 1.48, "ωB97M-V": 5.91}, {"member": "3", "note": "[Al with 3 acnac] → [vacancy] + Al(acnac)₃. With 3 acnac, the Al atom has moved 2.1 Å from its site, and is already partly removed. By a learned potential, the surface with 3 acnac on its Al atom and 3 F fewer is metastable by about 1.8 eV. In r²SCAN+rVV10 the vacancy can heal by 0.8 eV. Its own record lists a doubt.", "r²SCAN+rVV10": 4.94, "HSE06-D3(BJ)": 4.53, "rev-vdW-DF2": 3.96, "RPBE": 0.25, "ωB97M-V": 4.97}], "agreement": {"margin": 0.03, "all methods but RPBE": {"on_each_member's_sign": {"agree": 3, "disagree": 0}, "on_each_pair's_order": {"agree": 3, "disagree": 0}}, "all methods": {"on_each_member's_sign": {"agree": 3, "disagree": 0}, "on_each_pair's_order": {"agree": 2, "disagree": 1}}, "HSE06-D3(BJ) against r²SCAN+rVV10": {"on_each_member's_sign": {"agree": 3, "disagree": 0}, "on_each_pair's_order": {"agree": 3, "disagree": 0}, "mean_difference": -0.507, "mean_absolute_difference_as_percent_of_the_mean_size": 9.2, "mean_absolute_difference_in_changes_between_members_as_percent_of_their_mean_size": 17.0}, "rev-vdW-DF2 against r²SCAN+rVV10": {"on_each_member's_sign": {"agree": 3, "disagree": 0}, "on_each_pair's_order": {"agree": 3, "disagree": 0}, "mean_difference": -1.01, "mean_absolute_difference_as_percent_of_the_mean_size": 18.3, "mean_absolute_difference_in_changes_between_members_as_percent_of_their_mean_size": 5.0}, "ωB97M-V against r²SCAN+rVV10": {"on_each_member's_sign": {"agree": 3, "disagree": 0}, "on_each_pair's_order": {"agree": 3, "disagree": 0}, "mean_difference": -0.05, "mean_absolute_difference_as_percent_of_the_mean_size": 1.3, "mean_absolute_difference_in_changes_between_members_as_percent_of_their_mean_size": 18.0}, "RPBE against r²SCAN+rVV10": {"on_each_member's_sign": {"agree": 3, "disagree": 0}, "on_each_pair's_order": {"agree": 2, "disagree": 1}, "mean_difference": -4.19, "mean_absolute_difference_as_percent_of_the_mean_size": 75.8, "mean_absolute_difference_in_changes_between_members_as_percent_of_their_mean_size": 126.0}}}, {"quantity": "the energy of the whole removal from this site, in eV", "methods_and_checks": ["A model of a step in thermal atomic layer etching. Materials and reagents are varied systematically, so this pair needn't be a known or workable etch. Each value is the energy of its equation's right side less the left, so a large positive one is a very unfavourable step. What isn't in square brackets is a gas. Each gas is the one written molecule, though some would condense or form dimers, as those of Al and Ga do strongly. Plane-wave PAW DFT, with no zero-point terms. Learned potentials proposed the structures, r²SCAN+rVV10 converged them, and any other method is a single point on those. RPBE has no dispersion term, so can put a state that dispersion binds, as it does a large adsorbed molecule, far too high. This sort missed our check against the temperatures at which chlorosilanes and TiCl₄ begin to etch fluoride powders, which tests only an order. Over 17 cases, the energy of an atom's whole removal from one flat face in r²SCAN+rVV10 put 28 of 38 like pairs (74%) in the measured order, where the mark was 75% and chance gives 50%. Those cases rest on seven slabs, and no other ligand or sort of surface was tested. With two or more ligands on the atom, one search alone can miss a far lower form. "], "members": [{"member": "1", "note": "[surface] + Hacnac → [vacancy] + AlF₂(acnac) + HF. In r²SCAN+rVV10 the vacancy can heal by 0.8 eV.", "r²SCAN+rVV10": 4.68, "HSE06-D3(BJ)": 4.21, "rev-vdW-DF2": 3.87, "RPBE": 2.53, "ωB97M-V": 4.45}, {"member": "2", "note": "[surface] + 2 Hacnac → [vacancy] + AlF(acnac)₂ + 2 HF. In r²SCAN+rVV10 the vacancy can heal by 0.8 eV.", "r²SCAN+rVV10": 4.86, "HSE06-D3(BJ)": 4.39, "rev-vdW-DF2": 4.12, "RPBE": 3.02, "ωB97M-V": 4.63}, {"member": "3", "note": "[surface] + 3 Hacnac → [vacancy] + Al(acnac)₃ + 3 HF. In r²SCAN+rVV10 the vacancy can heal by 0.8 eV. Its own record lists a doubt.", "r²SCAN+rVV10": 5.33, "HSE06-D3(BJ)": 4.85, "rev-vdW-DF2": 4.62, "RPBE": 3.88, "ωB97M-V": 5.02}], "agreement": {"margin": 0.03, "all methods but RPBE": {"on_each_member's_sign": {"agree": 3, "disagree": 0}, "on_each_pair's_order": {"agree": 3, "disagree": 0}}, "all methods": {"on_each_member's_sign": {"agree": 3, "disagree": 0}, "on_each_pair's_order": {"agree": 3, "disagree": 0}}, "HSE06-D3(BJ) against r²SCAN+rVV10": {"on_each_member's_sign": {"agree": 3, "disagree": 0}, "on_each_pair's_order": {"agree": 3, "disagree": 0}, "mean_difference": -0.473, "mean_absolute_difference_as_percent_of_the_mean_size": 9.5, "mean_absolute_difference_in_changes_between_members_as_percent_of_their_mean_size": 1.5}, "rev-vdW-DF2 against r²SCAN+rVV10": {"on_each_member's_sign": {"agree": 3, "disagree": 0}, "on_each_pair's_order": {"agree": 3, "disagree": 0}, "mean_difference": -0.753, "mean_absolute_difference_as_percent_of_the_mean_size": 15.2, "mean_absolute_difference_in_changes_between_members_as_percent_of_their_mean_size": 15.4}, "ωB97M-V against r²SCAN+rVV10": {"on_each_member's_sign": {"agree": 3, "disagree": 0}, "on_each_pair's_order": {"agree": 3, "disagree": 0}, "mean_difference": -0.257, "mean_absolute_difference_as_percent_of_the_mean_size": 5.2, "mean_absolute_difference_in_changes_between_members_as_percent_of_their_mean_size": 12.3}, "RPBE against r²SCAN+rVV10": {"on_each_member's_sign": {"agree": 3, "disagree": 0}, "on_each_pair's_order": {"agree": 3, "disagree": 0}, "mean_difference": -1.81, "mean_absolute_difference_as_percent_of_the_mean_size": 36.6, "mean_absolute_difference_in_changes_between_members_as_percent_of_their_mean_size": 107.7}}}, {"quantity": "the energy of the whole removal from the bulk crystal, in eV", "methods_and_checks": ["A model of a step in thermal atomic layer etching. Materials and reagents are varied systematically, so this pair needn't be a known or workable etch. Each value is the energy of its equation's right side less the left, so a large positive one is a very unfavourable step. What isn't in square brackets is a gas. Each gas is the one written molecule, though some would condense or form dimers, as those of Al and Ga do strongly. Plane-wave PAW DFT, with no zero-point terms. Learned potentials proposed the structures, r²SCAN+rVV10 converged them, and any other method is a single point on those. RPBE has no dispersion term, so can put a state that dispersion binds, as it does a large adsorbed molecule, far too high. This sort missed our check against the temperatures at which chlorosilanes and TiCl₄ begin to etch fluoride powders, which tests only an order. Over 17 cases, the energy of an atom's whole removal from one flat face in r²SCAN+rVV10 put 28 of 38 like pairs (74%) in the measured order, where the mark was 75% and chance gives 50%. Those cases rest on seven slabs, and no other ligand or sort of surface was tested. With two or more ligands on the atom, one search alone can miss a far lower form. "], "members": [{"member": "1", "note": "[Al's share of the crystal] + Hacnac → AlF₂(acnac) + HF.", "r²SCAN+rVV10": 2.35, "HSE06-D3(BJ)": 2.04, "rev-vdW-DF2": 1.89, "RPBE": 1.02, "ωB97M-V": 2.18}, {"member": "2", "note": "[Al's share of the crystal] + 2 Hacnac → AlF(acnac)₂ + 2 HF.", "r²SCAN+rVV10": 2.53, "HSE06-D3(BJ)": 2.23, "rev-vdW-DF2": 2.14, "RPBE": 1.51, "ωB97M-V": 2.36}, {"member": "3", "note": "[Al's share of the crystal] + 3 Hacnac → Al(acnac)₃ + 3 HF. Its own record lists a doubt.", "r²SCAN+rVV10": 3.0, "HSE06-D3(BJ)": 2.68, "rev-vdW-DF2": 2.64, "RPBE": 2.38, "ωB97M-V": 2.76}], "agreement": {"margin": 0.03, "all methods but RPBE": {"on_each_member's_sign": {"agree": 3, "disagree": 0}, "on_each_pair's_order": {"agree": 3, "disagree": 0}}, "all methods": {"on_each_member's_sign": {"agree": 3, "disagree": 0}, "on_each_pair's_order": {"agree": 3, "disagree": 0}}, "HSE06-D3(BJ) against r²SCAN+rVV10": {"on_each_member's_sign": {"agree": 3, "disagree": 0}, "on_each_pair's_order": {"agree": 3, "disagree": 0}, "mean_difference": -0.31, "mean_absolute_difference_as_percent_of_the_mean_size": 11.8, "mean_absolute_difference_in_changes_between_members_as_percent_of_their_mean_size": 3.1}, "rev-vdW-DF2 against r²SCAN+rVV10": {"on_each_member's_sign": {"agree": 3, "disagree": 0}, "on_each_pair's_order": {"agree": 3, "disagree": 0}, "mean_difference": -0.403, "mean_absolute_difference_as_percent_of_the_mean_size": 15.4, "mean_absolute_difference_in_changes_between_members_as_percent_of_their_mean_size": 15.4}, "ωB97M-V against r²SCAN+rVV10": {"on_each_member's_sign": {"agree": 3, "disagree": 0}, "on_each_pair's_order": {"agree": 3, "disagree": 0}, "mean_difference": -0.193, "mean_absolute_difference_as_percent_of_the_mean_size": 7.4, "mean_absolute_difference_in_changes_between_members_as_percent_of_their_mean_size": 10.8}, "RPBE against r²SCAN+rVV10": {"on_each_member's_sign": {"agree": 3, "disagree": 0}, "on_each_pair's_order": {"agree": 3, "disagree": 0}, "mean_difference": -0.99, "mean_absolute_difference_as_percent_of_the_mean_size": 37.7, "mean_absolute_difference_in_changes_between_members_as_percent_of_their_mean_size": 109.2}}}]}